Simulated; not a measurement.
{"formula": "ZnNi3B4O10", "space_group": "P1", "property": "altermagnetism and spin splitting", "method": {"name": "r²SCAN+U (U = 2.4 eV on Ni)", "program": "dft", "known_error": "Its classing of a given order agreed with a second analysis for all 137 antiferromagnets in our tests, so it is as sure as the calculated order and structure."}, "notes": ["The remaining notes are on the crystal's structure and ground state.", "In our tests on oxides of divalent Mn or Ni, the gap in r²SCAN with a U was mostly too narrow, by up to 1.8 eV.", "r²SCAN+U can choose the wrong magnetic order, or give one to a crystal that really has none."], "structure": {"cell": {"a": 3.104, "b": 6.178, "c": 9.135, "alpha": 104.26, "beta": 90.3, "gamma": 91.89}, "sites": [["Zn", "1a", -0.0001, 0.0019, 0.0042], ["Ni", "1a", 0.4613, 0.4207, 0.7079], ["Ni", "1a", 0.4926, 0.8372, 0.2565], ["Ni", "1a", 0.9731, 0.5947, 0.463], ["B", "1a", 0.0375, 0.5332, 0.0013], ["B", "1a", 0.0661, 0.0933, 0.5276], ["B", "1a", 0.3982, 0.3371, 0.1936], ["B", "1a", 0.4319, 0.8964, 0.7175], ["O", "1a", 0.1785, 0.3574, 0.0609], ["O", "1a", 0.2888, 0.0722, 0.6592], ["O", "1a", 0.4732, 0.5239, 0.3087], ["O", "1a", 0.478, 0.6918, 0.62], ["O", "1a", 0.5034, 0.9413, 0.8668], ["O", "1a", 0.5103, 0.1258, 0.186], ["O", "1a", 0.9589, 0.3081, 0.5393], ["O", "1a", 0.9648, 0.4923, 0.852], ["O", "1a", 0.9923, 0.7384, 0.1008], ["O", "1a", 0.9886, 0.9094, 0.4124]], "relaxed_in": "r²SCAN+U (U = 2.4 eV on Ni)", "starting_structure": "a calculated one from the Materials Project"}, "values": {"is_altermagnet": false, "largest_spin_moment_within_a_sphere_μB": 1.72}, "ground_state": {"method": "r²SCAN+U", "program": "dft", "energy_above_hull_meV_per_atom": 19, "magnetic_order": "antiferromagnetic"}, "notes_on_the_results": {"notes": ["In the calculated order, spins are parallel out to 3.12 Å, and opposed in all of the Ni1–Ni2 pairs at 4.77 Å and in all of the Ni2–Ni3 pairs at 4.78 Å. An element's sites are numbered as they come in the structure. The real crystal's pattern can be another.", "It isn't an altermagnet, since a translation takes one spin's atoms to the other's, which makes the two spins' bands the same at every k-point. None of the orders that were searched is one."]}}